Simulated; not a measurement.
{"film": "amorphous In–Ga–Zn oxide (In:Ga:Zn = 1:3:6)", "defect": "an oxygen vacancy", "method": "Plane-wave PAW DFT in VASP 6.6.1, with the potentials In_d, Ga_d_GW, Zn, O and H, at 450 eV, in a periodic amorphous cell of about 72 metal atoms, made self-consistent at the one k-point (¼, ¼, ¼). Each run begins with a rough one in PBEsol, which in a charged cell gives a BRMIX warning, as it starts from neutral atoms. Every run is a single point at a structure that r²SCAN relaxed in our DFT code, in a cell that a learned potential had quenched. A defect's structure is a minimum from a search about one site. It needn't be the lowest there, nor its charge the stable one. The cell has one defect for about 100 O, and a uniform background cancels any charge. Its O are matched to the perfect film's by the least movement, which also names any vacant site, and a distance from the defect is from the nearest of that site and its H. r²SCAN and LAK are meta-GGAs, and HSE06 is a screened hybrid. A shift is a core electron's binding energy, as XPS sees it, less its element's mean in the perfect cell. An initial-state shift has no hole, and is that of the depth of r²SCAN's 1s level, for the metals too. A shift with the hole comes from the cost in total energy of taking an electron from one atom's O 1s, In 3d, Ga 2p or Zn 2p shell and out of the cell, while the valence electrons relax, without spin, and the atoms and the other core electrons are held. That cost less the 1s level's depth is set against its mean over eight O, or two atoms of that metal, drawn at random from the perfect cell, and the difference is added to the initial-state shift. A defect's cell is aligned with the perfect one on the levels of the half of the atoms that lie furthest from the defect. The atoms described are any hydroxyl's O, the nearest metal to any H on metal and, where electrons are trapped, the nearby metal or pair of metals whose spheres gain most s electrons in r²SCAN. Beside an H, those must also match the metals that hold the electrons in our DFT code. If that leaves no O or no metal, the most changed one is added, which is that within 4 Å whose 1s level the defect moves most, up or down. In, Ga and Zn count as bonded to O within 2.65, 2.35 and 2.5 Å, and to H within 2.45, 2.2 and 2.25, and H to O within 1.3.", "film's_making": "The film is modelled by 8 cubic, periodic and stoichiometric cells of 154 atoms, with no surface and no hydrogen of their own. A learned potential cooled each from a melt, at 10 K/ps from 1,900 to 700 K, at no pressure. r²SCAN relaxed the cells to zero pressure, though a cube keeps a shear stress of about 1 GPa, and aged them: it put a vacancy (neutral, and +2) or a proton at each O, or a hydride beside each metal atom, relaxed, undid that and relaxed again, and kept any form that was over 0.04 eV lower with no O–O or metal–metal bond. A wider search can still find lower ones. A sputtered or ALD film isn't made so, and its structure may differ.", "known_errors": "An initial-state shift can have the wrong sign beside a defect: in our first 450 or so defects, r²SCAN's hole added 0.4 to 1.0 eV at a hydroxyl, and took 0.3 to 1.0 eV from a metal with trapped electrons, 0.2 ± 0.1 from a hydride's metal and 0.1 ± 0.2 from an O beside a vacancy. Beside a charged defect that was alone, with no free carriers, the shifts would be roughly 0.2 eV higher for each positive charge and lower for each negative one, which can be 100% of them, and that isn't added. The few drawn atoms leave the zero of the shifts with a hole unsure by about 0.04 eV, or 8% of a shift of 0.5 eV. In five defects' cells, a cutoff of 600 eV or four k-points moved r²SCAN's shifts by at most 0.01 eV, or 2% of their mean size. Between gases, such shifts were within about 5% of those of PySCF with all electrons, though each metal had only two or three gases. No larger cell was tried, and no second code has repeated a film.", "lab_check": "Against hydroxyls' measured O 1s shifts in eight crystalline hydroxides and oxyhydroxides, r²SCAN's were 14% (0.16 eV) off on average, mostly too small, which passes our bar of 25%. LAK's and HSE06's were 12% off. In amorphous InGaZnO₄, ZnGa₂O₄ and ZnAl₂O₄, seven separations of O 1s from a metal's line, less the same in that metal's own oxide, were 92% (0.23 eV) off in r²SCAN, which misses that bar, though the sources themselves scatter by 0.1 to 0.3 eV. The shifts of metal–metal bonds in GaSe and InSe had the right sign and were 33% too small, but are too few for a test. No shift at a vacancy or a hydride was checked.", "series": "XPS shifts: oxygen vacancies in amorphous In–Ga–Zn oxide (In:Ga:Zn = 1:3:6)", "cell": {"name": "cell 4, site 70", "atoms_with_no_defect": "In7 Ga21 Zn42 O84", "side_Å": 12.47, "film's_density_g/cm³": 5.44}, "charge": "+2", "metals_about_the_vacant_site_in_the_perfect_film": "GaZn2", "atoms_within_4_Å_of_the_defect_or_described_below,_by_their_numbers_in_this_cell,_xyz_in_Å": "the vacant site: 0.00 0.00 0.00; Zn 61: -0.20 1.80 -0.48; O 148: -1.12 1.18 1.18; Ga 22: -0.19 0.02 2.37; Zn 68: -0.49 -2.11 -1.21; O 152: 0.98 1.09 -2.03; O 78: -1.84 -1.87 -0.02; Ga 15: 2.21 -0.29 -1.67; O 139: 1.31 -1.91 -1.72; O 141: -0.67 -1.70 2.44; O 108: 1.48 0.97 2.56; O 150: 3.11 0.24 -0.13; O 87: 1.40 2.85 0.14; O 140: -1.25 -1.21 -2.92; Zn 39: -3.07 1.67 0.67; Zn 66: -3.33 -1.26 -1.00; Ga 10: 1.72 2.74 1.95; O 84: -1.12 3.51 -1.06; O 110: 2.62 -2.02 1.96; Zn 30: -1.90 -2.98 1.54; Zn 53: 2.20 2.78 -1.81", "about_this_form": ["A wider search in r²SCAN has since found a lower form at this site and charge."], "atoms": [{"line": "O 1s of atom 78", "is": "the most changed O within 4 Å", "neighbours_(and_how_many_O_each_metal_has)": "Zn at 1.82 Å (4 O), Zn at 1.89 Å (4 O), Zn at 1.91 Å (4 O)", "from_the_defect_Å": 2.63, "in_the_perfect_film": "Ga at 1.91 Å (4 O), Zn at 1.93 Å (4 O), Zn at 2.01 Å (4 O), Zn at 2.11 Å (4 O)", "moved_from_there_Å": 0.58, "initial-state_shift_in_r²SCAN_eV": -0.8, "of_which_the_change_from_the_perfect_film_eV": -0.86, "shift_with_the_hole_eV": {"r²SCAN": -0.86, "LAK": -0.89, "HSE06": -0.92}}, {"line": "Ga 2p of atom 22", "is": "the most changed metal within 4 Å", "neighbours": "O at 1.78, 1.90, 1.93 and 1.97 Å; nearest metal Ga at 2.84 Å", "from_the_defect_Å": 2.37, "in_the_perfect_film": "O at 1.79, 1.82, 1.90 and 1.91 Å; nearest metal Zn at 3.13 Å", "moved_from_there_Å": 0.55, "initial-state_shift_in_r²SCAN_eV": 0.6, "of_which_the_change_from_the_perfect_film_eV": 0.76, "shift_with_the_hole_eV": {"r²SCAN": 0.57, "LAK": 0.56, "HSE06": 0.66}}], "other_atoms_within_4_Å": {"columns": "the atom (and its neighbours), its distance from the defect in Å, its initial-state shift in r²SCAN, and the change in that from the perfect film, in eV", "rows": ["Zn 61 (4 O) 1.87 0.77 0.18", "O 148 (GaZn3) 2.01 0.86 0.63", "Zn 68 (4 O) 2.48 0.35 0.36", "O 152 (Ga2Zn2) 2.51 0.85 0.30", "Ga 15 (4 O) 2.78 0.15 0.01", "O 139 (InGaZn2) 2.89 0.61 0.15", "O 141 (GaZn2) 3.05 -0.41 0.20", "O 108 (Ga3) 3.11 0.52 -0.08", "O 150 (Ga2Zn) 3.12 0.20 0.04", "O 87 (GaZn3) 3.18 0.33 0.04", "O 140 (Zn4) 3.40 -0.10 -0.09", "Zn 39 (4 O) 3.56 0.53 -0.05", "Zn 66 (4 O) 3.70 0.13 -0.36", "Ga 10 (4 O) 3.78 0.12 -0.15", "O 84 (Zn4) 3.83 0.34 -0.17", "O 110 (GaZn2) 3.84 -0.11 0.04", "Zn 30 (4 O) 3.85 -0.11 -0.01", "Zn 53 (4 O) 3.98 0.25 -0.13"]}, "initial-state_shifts_in_r²SCAN_of_the_cell's_83_O": {"mean_change_from_the_perfect_film_of_the_11_within_4_Å_eV": 0.02, "greatest_eV": {"here": 1.03, "at_the_same_sites_in_the_perfect_film": 0.88}, "number_over_+0.8_eV": {"here": 5, "at_the_same_sites_in_the_perfect_film": 1}}, "rough_addition_to_the_shifts_beside_the_defect_if_it_were_alone,_with_no_background_or_free_carriers,_as_a_point_charge_in_the_film's_calculated_static_permittivity_eV": 0.46, "mean_seconds_for_one_hole_on_16_vCPUs,_with_the_last_two_starting_from_r²SCAN's_orbitals": {"the start in PBEsol": 144, "r²SCAN": 176, "LAK": 216, "HSE06": 1728}, "run_times": ["r²SCAN ground state, with core levels and field gradients, in VASP, 2 runs (153 to 154 atoms): 477 to 622 s each on 16 vCPUs (AMD EPYC, Intel Xeon).", "single points with a core hole in r²SCAN, then LAK, then HSE06, in VASP, 2 runs (153 atoms): 2,184 to 2,348 s each on 16 vCPUs (AMD EPYC).", "LAK ground state, with core levels and field gradients, in VASP (153 atoms): 399 s on 16 vCPUs (AMD EPYC).", "HSE06 ground state, with core levels and field gradients, in VASP (153 atoms): 2,315 s on 16 vCPUs (Intel Xeon)."]}